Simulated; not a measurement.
{"formula": "AgGaO2", "space_group": "R3m", "property": "phonon spectrum", "method": {"name": "harmonic phonons by finite displacements in r²SCAN", "program": "Our DFT code for the forces and phonopy 4.13 for the interpolation, with our own scripts for the force constants and sums", "known_error": "In our tests of r²SCAN, 11 of 136 crystals with a measured structure had an imaginary mode, and in 7 crystals whose lowest mode was at 20i to 73i cm⁻¹, VASP's lay within 9 cm⁻¹ of it."}, "notes": ["The force constants are from frozen waves at 8 distinct wavevectors, on a superlattice that is at least 11 Å across.", "The LO–TO splitting is from Born charges and ε∞ found by perturbation theory in our DFT code with r²SCAN.", "The optical frequencies at Γ are without the shift of the longitudinal modes.", "The zone's boundary is listed only where a wave doubles the cell.", "The dispersion's lines are in the reciprocal axes of the conventional cell, and run from Γ up to the wave that doubles the primitive cell. A point with * is interpolated, which is least sure for the lowest branches, and can make a real mode imaginary. At ζ = 0 the longitudinal modes have their shift for that direction.", "A negative frequency is an imaginary one.", "Wavevectors q are in the reciprocal axes of the conventional cell.", "The remaining notes are on the crystal's structure and ground state.", "r²SCAN puts Cu's and Ag's filled d levels too high, so such a compound's gap is typically 0.8 to 1.5 eV too narrow, and can close."], "caution": "Some of these results are doubtful; see the notes after them.", "values": {"has_imaginary_modes": true, "most_imaginary_frequency_cm-1": -54, "most_imaginary_at": "Γ", "highest_frequency_cm-1": 654, "optical_frequencies_at_gamma_cm-1": [-54, -54, 238, 313, 313, 386, 386, 464, 622], "highest_longitudinal_frequency_at_gamma_cm-1": 654, "frequencies_at_zone_boundary_cm-1": {"q = (0, 0, 3/2)": [-52, -52, 37, 37, 159, 189, 313, 313, 385, 385, 577, 654], "q = (1/2, 0, 1/2)": [47, 112, 116, 177, 182, 328, 338, 378, 450, 452, 571, 585], "q = (0, 1/2, 1)": [48, 114, 130, 167, 182, 316, 339, 364, 454, 455, 573, 582]}, "dispersion_cm-1": {"(ζ, 0, 0)": {"ζ = 0": [-54, -32, 0, 0, 0, 238, 313, 352, 386, 464, 523, 622], "ζ = 3/8*": [41, 93, 108, 168, 192, 308, 323, 370, 443, 464, 563, 592], "ζ = 3/4": [15, 78, 112, 133, 186, 238, 319, 377, 422, 468, 541, 607], "ζ = 9/8*": [-36, 31, 70, 102, 136, 205, 312, 360, 399, 423, 554, 630], "ζ = 3/2": [48, 114, 130, 167, 182, 316, 339, 364, 454, 455, 573, 582]}, "(ζ, ζ, 0)": {"ζ = 0": [-54, -32, 0, 0, 0, 238, 313, 352, 386, 464, 523, 622], "ζ = 1/6*": [38, 67, 89, 162, 212, 246, 346, 366, 408, 492, 543, 599], "ζ = 1/4": [70, 100, 106, 178, 234, 296, 349, 392, 424, 509, 551, 581], "ζ = 1/3*": [91, 97, 119, 165, 282, 285, 348, 397, 433, 536, 541, 570], "ζ = 1/2": [48, 114, 130, 167, 182, 316, 339, 364, 454, 455, 573, 582]}, "(0, 0, ζ)": {"ζ = 0": [-54, -54, 0, 0, 0, 250, 313, 313, 386, 386, 575, 654], "ζ = 3/8*": [-54, -54, 14, 14, 48, 245, 313, 313, 386, 386, 575, 654], "ζ = 3/4*": [-53, -53, 26, 26, 93, 230, 313, 313, 385, 385, 576, 654], "ζ = 9/8*": [-52, -52, 34, 34, 134, 208, 313, 313, 385, 385, 577, 654], "ζ = 3/2": [-52, -52, 37, 37, 159, 189, 313, 313, 385, 385, 577, 654]}}, "density_of_states": {"bin_width_cm-1": 40, "percent_of_modes": [2, 8, 12, 4, 10, 5, 2, 6, 8, 9, 6, 6, 3, 6, 8, 2, 0], "percent_imaginary": 1.8}, "mean_frequency_cm-1": null, "zero_point_energy_meV_per_atom": null, "vibrational_entropy_J_per_K_mol_atoms": null, "isochoric_heat_capacity_J_per_K_mol_atoms": null}, "measured": ["Measured on AgGaO2 (3-layer polytype, R-3m): highest zone-centre phonon 674 cm⁻¹ (powder, Raman)."], "structure": {"cell": {"a": 2.959, "c": 18.361}, "sites": [["Ag", "3a", 0, 0, 0], ["Ga", "3a", 0, 0, 0.162], ["O", "3a", 0, 0, 0.4366], ["O", "3a", 0, 0, 0.8821]], "relaxed_in": "r²SCAN", "starting_structure": "a calculated one from the Alexandria database"}, "ground_state": {"method": "r²SCAN", "program": "our DFT code", "energy_above_hull_meV_per_atom": 81, "magnetic_order": "none"}, "notes_on_the_results": {"notes": ["There are imaginary modes at 2 of the 8 wavevectors that were calculated. The lowest calculated mode is 54i cm⁻¹ at Γ. It has 49% of its kinetic energy on Ag, 34% on Ga and 17% on O, and moves the atoms mostly perpendicular to c. So the crystal would distort at 0 K, unless zero-point motion prevents it. Heat can make such a structure stable, which harmonic phonons can't show.", "The sums over the modes don't count as values, since they need every mode to be real. With every imaginary mode, which is 1.8% of all, taken as a real one of the same size, the sums over the zone give a mean frequency of 302 cm⁻¹, a zero-point energy of 56.2 meV per atom, and at 298 K an entropy of 24.9 and a heat capacity of 20.2 J/(K·mol of atoms).", "The remaining notes are on the crystal's structure and ground state.", "The crystal lies 81 meV per atom above another structure of this formula, one from the Materials Project in space group P6_3/mmc."]}, "run_times": {"this_property": ["Our DFT code, r²SCAN single point, 9 runs (4 atoms, 1,600 k-points): 29 to 65 s each on 4 vCPUs (Intel Xeon), summing to 6.8 min.", "Our DFT code, r²SCAN single point, 48 runs: from 9 s to 57 s (both of those: 8 atoms, 800 k-points) on 16 vCPUs, summing to 16 min.", "Our DFT code, r²SCAN DFPT permittivity and Born charges with their ground state (4 atoms, 432 k-points, further k-points of its own for the field's response): 30 s on 4 vCPUs (Intel Xeon).", "phonopy, phonon spectrum and thermal properties from given force constants (4 atoms): 2 s on 4 vCPUs (AMD EPYC).", "phonopy, phonon density of states from given force constants (4 atoms): 2 s on 4 vCPUs (AMD EPYC).", "phonopy, phonon dispersion from given force constants (4 atoms): 1 s on 4 vCPUs (AMD EPYC).", "Together these used 4.8 vCPU-hours."]}}